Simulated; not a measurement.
{"film": "amorphous In–Ga–Zn oxide (In:Ga:Zn = 1:4:1)", "defect": "one added H", "method": "Plane-wave PAW DFT in VASP 6.6.1, with the potentials In_d, Ga_d_GW, Zn, O and H, at 450 eV, in a periodic amorphous cell of about 72 metal atoms, made self-consistent at the one k-point (¼, ¼, ¼). Each run begins with a rough one in PBEsol, which in a charged cell gives a BRMIX warning, as it starts from neutral atoms. Every run is a single point at a structure that r²SCAN relaxed in our DFT code, in a cell that a learned potential had quenched. A defect's structure is a minimum from a search about one site. It needn't be the lowest there, nor its charge the stable one. The cell has one defect for about 100 O, and a uniform background cancels any charge. Its O are matched to the perfect film's by the least movement, which also names any vacant site, and a distance from the defect is from the nearest of that site and its H. r²SCAN and LAK are meta-GGAs, and HSE06 is a screened hybrid. A shift is a core electron's binding energy, as XPS sees it, less its element's mean in the perfect cell. An initial-state shift has no hole, and is that of the depth of r²SCAN's 1s level, for the metals too. A shift with the hole comes from the cost in total energy of taking an electron from one atom's O 1s, In 3d, Ga 2p or Zn 2p shell and out of the cell, while the valence electrons relax, without spin, and the atoms and the other core electrons are held. That cost less the 1s level's depth is set against its mean over eight O, or two atoms of that metal, drawn at random from the perfect cell, and the difference is added to the initial-state shift. A defect's cell is aligned with the perfect one on the levels of the half of the atoms that lie furthest from the defect. The atoms described are any hydroxyl's O, the nearest metal to any H on metal and, where electrons are trapped, the nearby metal or pair of metals whose spheres gain most s electrons in r²SCAN. Beside an H, those must also match the metals that hold the electrons in our DFT code. If that leaves no O or no metal, the most changed one is added, which is that within 4 Å whose 1s level the defect moves most, up or down. In, Ga and Zn count as bonded to O within 2.65, 2.35 and 2.5 Å, and to H within 2.45, 2.2 and 2.25, and H to O within 1.3.", "film's_making": "The film is modelled by 8 cubic, periodic and stoichiometric cells of 174 atoms, with no surface and no hydrogen of their own. A learned potential cooled each from a melt, at 10 K/ps from 1,900 to 700 K, at no pressure. r²SCAN relaxed the cells to zero pressure, though a cube keeps a shear stress of about 1 GPa, and aged them: it put a vacancy (neutral, and +2) or a proton at each O, or a hydride beside each metal atom, relaxed, undid that and relaxed again, and kept any form that was over 0.04 eV lower with no O–O or metal–metal bond. A wider search can still find lower ones. A sputtered or ALD film isn't made so, and its structure may differ.", "known_errors": "An initial-state shift can have the wrong sign beside a defect: in our first 450 or so defects, r²SCAN's hole added 0.4 to 1.0 eV at a hydroxyl, and took 0.3 to 1.0 eV from a metal with trapped electrons, 0.2 ± 0.1 from a hydride's metal and 0.1 ± 0.2 from an O beside a vacancy. Beside a charged defect that was alone, with no free carriers, the shifts would be roughly 0.2 eV higher for each positive charge and lower for each negative one, which can be 100% of them, and that isn't added. The few drawn atoms leave the zero of the shifts with a hole unsure by about 0.04 eV, or 8% of a shift of 0.5 eV. In five defects' cells, a cutoff of 600 eV or four k-points moved r²SCAN's shifts by at most 0.01 eV, or 2% of their mean size. Between gases, such shifts were within about 5% of those of PySCF with all electrons, though each metal had only two or three gases. No larger cell was tried, and no second code has repeated a film.", "lab_check": "Against hydroxyls' measured O 1s shifts in eight crystalline hydroxides and oxyhydroxides, r²SCAN's were 14% (0.16 eV) off on average, mostly too small, which passes our bar of 25%. LAK's and HSE06's were 12% off. In amorphous InGaZnO₄, ZnGa₂O₄ and ZnAl₂O₄, seven separations of O 1s from a metal's line, less the same in that metal's own oxide, were 92% (0.23 eV) off in r²SCAN, which misses that bar, though the sources themselves scatter by 0.1 to 0.3 eV. The shifts of metal–metal bonds in GaSe and InSe had the right sign and were 33% too small, but are too few for a test. No shift at a vacancy or a hydride was checked.", "series": "XPS shifts: added H atoms in amorphous In–Ga–Zn oxide (In:Ga:Zn = 1:4:1)", "cell": {"name": "cell 7, site 161", "atoms_with_no_defect": "In12 Ga48 Zn12 O102", "side_Å": 12.89, "film's_density_g/cm³": 5.53}, "charge": "−1", "hydrogen_is": "a hydroxyl", "atoms_within_4_Å_of_the_defect_or_described_below,_by_their_numbers_in_this_cell,_xyz_in_Å": "H 174: 0.00 0.00 0.00; O 93: -0.04 -0.53 0.83; O 85: 0.04 -0.23 -1.97; O 101: -0.47 2.22 -0.70; Ga 50: -0.10 -2.38 0.38; Ga 55: -0.58 0.37 2.47; Zn 62: -2.20 1.61 -0.19; Ga 20: -0.08 1.55 -2.37; In 10: -1.68 -1.46 -2.02; O 124: -2.18 1.34 1.67; O 152: -2.09 -2.22 -0.01; Zn 69: 1.57 -1.44 -2.21; O 149: 0.20 2.09 2.30; O 161: -2.95 0.00 -1.03; O 166: 0.18 -2.78 -1.47; Ga 49: 0.67 3.02 0.64; O 130: 2.36 2.33 0.10; O 145: 3.20 -0.84 0.74; O 156: 0.76 -0.88 3.25; O 172: 1.66 -2.81 1.12; Ga 59: 2.26 -1.35 2.27; Ga 35: -3.77 -1.30 0.25; Zn 68: 0.90 5.50 0.05", "about_this_form": ["In r²SCAN this form's highest filled level lies over the conduction edge or within 0.3 eV of it, so in a larger cell the band may take its electrons.", "Its H is bonded as at charge +1, and metals nearby trap the two further electrons. Except in Ga-rich films with no In, such forms nearly always lie over their site's form at +1 in HSE06, even with the Fermi level at the conduction edge."], "atoms": [{"line": "O 1s of atom 93", "is": "a hydroxyl's O", "neighbours_(and_how_many_O_each_metal_has)": "Ga at 1.91 Å (5 O), Ga at 1.95 Å (5 O); H at 0.980 Å", "from_the_defect_Å": 0.98, "in_the_perfect_film": "Ga at 1.90 Å (5 O), Ga at 1.93 Å (5 O), Ga at 1.95 Å (4 O)", "moved_from_there_Å": 0.24, "initial-state_shift_in_r²SCAN_eV": 1.01, "of_which_the_change_from_the_perfect_film_eV": 0.67, "shift_with_the_hole_eV": {"r²SCAN": 1.69, "LAK": 1.83, "HSE06": 1.71}}, {"line": "Ga 2p of atom 49", "is": "a metal with a share of the trapped electrons", "neighbours": "O at 1.91, 1.93 and 1.97 Å; nearest metal Zn at 2.56 Å", "from_the_defect_Å": 3.16, "in_the_perfect_film": "O at 1.83, 1.84, 1.89 and 1.95 Å; nearest metal Ga at 2.77 Å", "moved_from_there_Å": 1.52, "s_electrons_gained_in_r²SCAN": 0.14, "initial-state_shift_in_r²SCAN_eV": -0.5, "of_which_the_change_from_the_perfect_film_eV": -0.83, "shift_with_the_hole_eV": {"r²SCAN": -1.13, "LAK": -1.17, "HSE06": -1.24}}, {"line": "Zn 2p of atom 68", "is": "a metal with a share of the trapped electrons", "neighbours": "O at 2.06, 2.16, 2.21, 2.22 and 2.41 Å; nearest metal Ga at 2.56 Å", "from_the_defect_Å": 5.58, "in_the_perfect_film": "O at 2.02, 2.02, 2.03, 2.07 and 2.16 Å; nearest metal Ga at 2.96 Å", "moved_from_there_Å": 0.43, "s_electrons_gained_in_r²SCAN": 0.05, "initial-state_shift_in_r²SCAN_eV": 0.27, "of_which_the_change_from_the_perfect_film_eV": 0.08, "shift_with_the_hole_eV": {"r²SCAN": -0.28, "LAK": -0.28, "HSE06": -0.39}}], "other_atoms_within_4_Å": {"columns": "the atom (and its neighbours), its distance from the defect in Å, its initial-state shift in r²SCAN, and the change in that from the perfect film, in eV", "rows": ["O 85 (InGaZn) 1.98 -0.21 0.13", "O 101 (Ga2Zn) 2.37 -0.43 -0.53", "Ga 50 (5 O) 2.41 0.11 -0.01", "Ga 55 (5 O) 2.56 0.38 0.01", "Zn 62 (4 O) 2.73 -0.14 -0.13", "Ga 20 (4 O) 2.84 -0.13 -0.10", "In 10 (6 O) 3.01 0.25 0.11", "O 124 (Ga2Zn2) 3.05 -0.19 0.05", "O 152 (InGa3) 3.05 -0.09 -0.01", "Zn 69 (5 O, was 4 O) 3.07 0.10 -0.18", "O 149 (Ga2Zn2) 3.11 -0.14 -0.22", "O 161 (InGaZn2) 3.13 -0.01 -0.01", "O 166 (In2GaZn) 3.15 0.37 0.01", "O 130 (In2Ga) 3.32 -0.55 -0.78", "O 145 (InGa2) 3.39 -0.18 0.13", "O 156 (Ga3) 3.45 0.41 0.16", "O 172 (Ga4) 3.45 -0.07 0.13", "Ga 59 (4 O, was 5 O) 3.47 0.03 0.10", "Ga 35 (6 O) 4.00 0.30 -0.05"]}, "initial-state_shifts_in_r²SCAN_of_the_cell's_101_O_other_than_a_hydroxyl's": {"mean_change_from_the_perfect_film_of_the_11_within_4_Å_eV": -0.08, "greatest_eV": {"here": 1.26, "at_the_same_sites_in_the_perfect_film": 1.22}, "number_over_+0.8_eV": {"here": 3, "at_the_same_sites_in_the_perfect_film": 3}}, "rough_addition_to_the_shifts_beside_the_defect_if_it_were_alone,_with_no_background_or_free_carriers,_as_a_point_charge_in_the_film's_calculated_static_permittivity_eV": -0.22, "mean_seconds_for_one_hole_on_16_vCPUs,_with_the_last_two_starting_from_r²SCAN's_orbitals": {"the start in PBEsol": 322, "r²SCAN": 522, "LAK": 510, "HSE06": 3189}, "run_times": ["r²SCAN ground state, with core levels and field gradients, in VASP, 2 runs (174 to 175 atoms): 827 to 881 s each on 16 vCPUs (AMD EPYC, Intel Xeon).", "single points with a core hole in r²SCAN, then LAK, then HSE06, in VASP, 3 runs (175 atoms): 3,612 to 5,223 s each on 16 vCPUs (AMD EPYC, Intel Xeon).", "LAK ground state, with core levels and field gradients, in VASP (175 atoms): 878 s on 16 vCPUs (AMD EPYC).", "HSE06 ground state, with core levels and field gradients, in VASP (175 atoms): 3,547 s on 16 vCPUs (AMD EPYC)."]}